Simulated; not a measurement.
{"formula": "Bi2Mg4O9", "space_group": "P-3c1", "property": "point defect", "of": {"defect": "O vacancy", "site": ["O", "12g", 0.0298, 0.3704, 0.9163]}, "method": {"name": "HSE06 supercell at one k-point, with the atoms held where r²SCAN left them after a search in PBEsol, and corrected for its size", "program": "VASP 6.6.1, with our DFT code for the band gap and the permittivities, and pydefect 0.10.1 for the correction", "known_error": "Seven anion vacancies' levels were 0.5 eV from measured ones on average."}, "notes": ["In such a compound of Bi, HSE06's gap may be too wide as well as too narrow, and the levels' depths err with it.", "The remaining notes are on the crystal's structure and ground state.", "The gap in r²SCAN is typically 20 to 30% too narrow, by our tests."], "caution": "Some of these results are doubtful; see the notes after them.", "values": {"host_band_gap_eV": 2.85, "stable_charges": [2, 1, 0], "further_charges_may_be_stable": true, "transition_levels": [{"charges": "+2/+1", "above_valence_band_eV": 1.09, "below_conduction_band_eV": 1.76}, {"charges": "+1/0", "above_valence_band_eV": 1.57, "below_conduction_band_eV": 1.28}]}, "structure": {"cell": {"a": 5.287, "c": 14.23}, "sites": [["Bi", "4c", 0, 0, 0.1406], ["Mg", "4d", "1/3", "2/3", 0.0166], ["Mg", "4d", "1/3", "2/3", 0.3124], ["O", "6f", 0.2966, 0, 0.25], ["O", "12g", 0.0298, 0.3704, 0.9163]], "relaxed_in": "r²SCAN", "starting_structure": "a calculated one from the Alexandria database"}, "ground_state": {"method": "r²SCAN", "program": "our DFT code", "energy_above_hull_meV_per_atom": 0, "magnetic_order": "none"}, "notes_on_the_results": {"notes": ["Charges from +2 to 0 were calculated, in a supercell of 120 atoms whose images lie 10.6 Å apart. There, at one mean-value k-point, away from Γ, VASP relaxed seven defect structures with PBEsol, and then, with r²SCAN, the best at each charge that the defect held. A relaxation stops, often at its first step in the second functional, once it is predicted to gain under 4 meV more in the first or 8 meV in the second, and that gain is counted. One that runs out of steps may have up to 50 meV left. The size correction (after Kumagai and Oba) uses a static permittivity of 9.8 to 13.7 by axis. Of two sites it is on the one that is lowest at a charge of +2, by 0.01 eV in PBEsol. Its other charges were started only there, and on another site its levels may differ.", "VASP then ran HSE06 on three of the defect's structures and on the perfect cell, with the atoms held. Those are the states that were stable in r²SCAN or might become so, and the hybrid hasn't tested any other charge. The valence-band top is the perfect cell's highest level, moved by r²SCAN's step from its k-point to the true top, and the gap of 2.8 eV is HSE06's by our DFT code. These values leave out spin–orbit coupling, which widens the ground state's gap by 0.04 eV.", "As the Fermi level rises through the gap, the defect's charge goes from +2 to +1, then 0. (+2/+1) lies 1.09 eV above the valence-band top and 1.76 eV below the conduction-band bottom. (+1/0) lies 1.57 eV above the valence-band top and 1.28 eV below the conduction-band bottom. No negative state was found to be stable in the gap.", "Counting from the valence-band top, the study from r²SCAN's energies, in the same gap, has (+2/+1) at 1.16 eV; (+1/0) at 1.76 eV.", "At a charge of +2, its nearest Bi (at first 2.05 Å away) moves about 0.25 Å outwards, and its 3 nearest Mg (at first 2.06 to 2.17 Å away) move about 0.25 Å outwards. At a charge of +1, with one unpaired electron and 89% of the atoms' spin on four O and one Bi, its nearest Bi (at first 2.05 Å away) moves by under 0.05 Å on average, and its 3 nearest Mg (at first 2.06 to 2.17 Å away) move about 0.2 Å outwards. At a charge of 0, its nearest Bi (at first 2.05 Å away) moves about 0.15 Å inwards, and its 3 nearest Mg (at first 2.06 to 2.17 Å away) move about 0.2 Å outwards.", "At a charge of +2, HSE06 leaves a force of 0.7 eV/Å, net of any in the perfect cell, on an atom, so that state might gain up to some tenths of an eV by relaxing.", "No run was made at a negative charge, since the search stops where PBEsol shows no level of the defect's own for more electrons, so such a state isn't ruled out."]}, "run_times": {"this_property": ["Our DFT code, HSE06 single point with band energies (30 atoms, 36 k-points, bands at 1 k-point): 78 s on 16 vCPUs (AMD EPYC).", "Our DFT code, r²SCAN single point with band energies (30 atoms, 72 k-points, bands at 4 k-points): 20 s on 4 vCPUs (AMD EPYC).", "Our DFT code, r²SCAN DFPT Γ-point phonons, permittivity and Born charges with their ground state (30 atoms, 50 k-points, further k-points of its own for the field's response): 2.0 min on 16 vCPUs (AMD EPYC).", "pydefect, finite-size charge corrections, 9 runs: 2 to 3 s each on 4 vCPUs, summing to 20 s.", "Its runs, timed or not, include those on the perfect crystal, and the semilocal search for the defect's structures."]}}